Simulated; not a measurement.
{"formula": "Ta3Nb5", "space_group": "P4/mmm", "property": "orbital make-up of the electronic states", "method": {"name": "r²SCAN, with Löwdin's projections of the states", "program": "our DFT code", "known_error": "In our tests on 61 crystals, our DFT code and VASP agreed within 0.05 eV on a centre and 1 point on a share nine times in ten, but another choice of orbitals often changes a share by 10 to 60% of itself, and typically moves a centre by 0.1 eV, or by 0.3 for an early metal's d and 0.7 for a metal's p."}, "notes": ["Our DFT code projects the states on free atoms' orbitals, made orthogonal by Löwdin's method, and our own script averages over energy, so counts and shares are approximate.", "A shell's centre is the mean energy of the middle 80% of its filled states, over all its element's atoms, and its marks are the means around their 10% and 90% points. Its count includes its share of the bonds, so a formally empty shell has one too.", "Energies are from the Fermi level, and states are counted down to −17 eV. A shell may have gaps between its marks, so its centre is a mean and needn't be a level. Weight in a distant band can pull a mark far out, and the centre too.", "Densities of states are of both spins, and are converged to about 5%, except beside narrow peaks and in dips. Those at the Fermi level are averaged over about 0.1 eV, so beside a steep edge they take in its tail.", "The rest of the states lies in shells that aren't named, such as most elements' outer s, or in no orbital, as between the atoms. Most metals' empty p shells aren't projected on, so their neighbours' counts and shares take in part of that weight.", "These states are calculated without spin–orbit coupling, which would split Ta 5d."], "values": {"filled_shells": {"Ta 5d": {"electrons_per_atom": 3.9, "centre_eV": -1.65, "lower_mark_eV": -3.4, "upper_mark_eV": -0.3}, "Nb 4d": {"electrons_per_atom": 4.3, "centre_eV": -1.67, "lower_mark_eV": -3.5, "upper_mark_eV": -0.3}}, "states_at_the_fermi_level_per_eV_per_atom": 1.4, "mean_states_per_eV_per_atom_in_ranges_from_the_fermi_level": {"−1.5 to 0 eV": 1.54, "−0.3 to 0 eV": 1.71, "0 to 0.3 eV": 1.18, "0 to 1.5 eV": 0.63}, "shares_at_the_fermi_level_percent": {"Nb 4d": 55, "Ta 5d": 31, "the rest": 14}, "states_at_the_fermi_level_per_eV_per_atom_of_its_element": {"Ta 5d": 1.14, "Nb 4d": 1.23}}, "structure": {"cell": {"a": 3.303, "c": 13.227}, "sites": [["Ta", "1a", 0, 0, 0], ["Ta", "2h", 0.5, 0.5, 0.3753], ["Nb", "1b", 0, 0, 0.5], ["Nb", "2g", 0, 0, 0.2491], ["Nb", "2h", 0.5, 0.5, 0.1258]], "relaxed_in": "r²SCAN", "starting_structure": "a calculated one from the Alexandria database"}, "ground_state": {"method": "r²SCAN", "program": "our DFT code", "energy_above_hull_meV_per_atom": 7, "magnetic_order": "none"}, "notes_on_the_results": {"notes": ["Within 1.5 eV of the Fermi level the density of states, per eV and atom and averaged over about 0.1 eV, is highest (2.16) at −1.45 eV. It stays above half of that from −1.73 to +0.23 eV, which reaches beyond those 1.5 eV. Within 1.5 eV of the Fermi level it is lowest (0.32) at +1.15 eV."]}, "run_times": {"this_property": ["Our DFT code, r²SCAN single point with density of states (8 atoms, 363 k-points, 2,000-point k-mesh for the density of states): 12 s on 16 vCPUs (AMD EPYC)."]}}